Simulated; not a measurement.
{"material": "GaN with La on 8.33% of the cation sites, stress-free", "wanted": "its permittivity, stiffness and piezoelectric constants", "series": ["GaN with 4 X on cation sites, in a cell of 48 formula units, stress-free: the element X changes", "Wurtzites with 4 La on cation sites, in a cell of 48 formula units, stress-free: the host changes", "GaN with n La on cation sites, in a cell of 48 formula units, stress-free: the number n changes"], "method": "Plane-wave PAW DFT in our DFT code, at 0 K, in a neutral periodic cell of 48 formula units, Ga44La4N48, with a smooth cutoff centred at 570 eV (510 in HSE06). Structures were searched with the learned potential PET-MAD, and relaxed on the forces of r²SCAN+rVV10. The cations are in one fixed quasi-random arrangement. The cell's a and c are relaxed, and it keeps its hexagonal shape. Values in r²SCAN, PBEsol, LDA and HSE06 are each relaxed again in that functional, on its own lattice. Gaps are between the last filled and the first empty level on four k-points that include Γ, after a search for lower electronic states. Optical permittivities and Born charges are by perturbation theory, on k-points that our DFT code refines. The ions' harmonic response, the stiffness and the Berry phases are by finite differences on a shifted 2×2×2 k-mesh, and in HSE06 on those four points.", "definitions": "Permittivities are relative and at fixed strain, stiffnesses are at fixed field, and piezoelectric constants are the proper ones. All are those of one domain, with no part from moving walls, hopping defects or a change of phase. Axis 3 is c, from a cation to the anion that it bonds along c, and the tensors are averaged about it. d33f = e33/C33 and e31f = e31 − e33·C13/C33 are a clamped film's, kt² = e33²/(e33² + ε₀·ε33·C33), and the sound speed is the longitudinal one at open circuit. The effective polar frequency is that at which one vibration with all the Born charges' strength would give the ions' part of the permittivity. The shifts are means along axis 3, for a field or a strain along it, and linearity is tested only there. Coordinations are Hoppe's effective ones.", "known_errors": ["Mean errors of r²SCAN+rVV10 against measurements at room temperature, with marks that were set beforehand: undoped wurtzites' stiffness, 5% on 15 values (mark 10%); undoped wurtzites' piezoelectric constants, 17% on 6 values (mark 20%); undoped wurtzites' static permittivity, 8% on 5 values (mark 15%); d33 in wurtzite alloys other than AlScN, 57% on 4 values (mark 30%), which misses; their gain in d33, 37% on 6 changes with doping (mark 50%); wurtzites' optical permittivity, 12% on 11 values (mark 10%) and 37% on 5 changes with doping (mark 50%), which misses.", "For GaN alone, the sizes were off by these amounts: static permittivity +0 to +1% (2 values); stiffness −2 to +5% (5 values); optical permittivity +1% (1 value).", "Most alloys' measured values are films' or resonators', and laboratories differ by up to about half, so that error may not all be the method's. Strained films, GaN's piezoelectric constants and hosts other than AlN, GaN and ZnO weren't checked against measurements.", "Against denser k-meshes, in three alloys, the semilocal permittivities, stiffnesses and e33 moved by 0.2% at most, and the shears' e by under 2%.", "In 8 polar cells VASP, along our DFT code's patterns of shifts, differed on average by 12.6% in the ions' part of ε33, 1.2% in e33 and 0.3% in C33.", "In 12 nitride alloys, the standard deviation between two or three quasi-random arrangements was 0 to 8% in e33, 1 to 12% in d33f and 0 to 5% in ε33."], "phases": {"wurtzite": {"static_permittivity_33": {"r²SCAN+rVV10": 12.43, "r²SCAN": 12.54, "PBEsol": 13.23, "LDA": 12.72, "HSE06": 12.05}, "static_permittivity_11": {"r²SCAN+rVV10": 11.13, "r²SCAN": 11.2, "PBEsol": 11.77, "LDA": 11.38, "HSE06": 10.67}, "optical_permittivity_33": {"r²SCAN+rVV10": 5.95, "r²SCAN": 5.94, "PBEsol": 6.51, "LDA": 6.31, "HSE06": 5.54}, "optical_permittivity_11": {"r²SCAN+rVV10": 5.82, "r²SCAN": 5.81, "PBEsol": 6.36, "LDA": 6.18, "HSE06": 5.43}, "e33_C_per_m2": {"r²SCAN+rVV10": 0.92, "r²SCAN": 0.85, "PBEsol": 0.93, "LDA": 0.99, "HSE06": 0.9}, "e31_C_per_m2": {"r²SCAN+rVV10": -0.48, "r²SCAN": -0.45, "PBEsol": -0.49, "LDA": -0.53, "HSE06": -0.46}, "e15_C_per_m2": {"r²SCAN+rVV10": -0.38, "r²SCAN": -0.35, "PBEsol": -0.36, "LDA": -0.4, "HSE06": -0.35}, "d33_pm_per_V": {"r²SCAN+rVV10": 4.0, "r²SCAN": 3.7, "PBEsol": 4.3, "LDA": 4.4, "HSE06": 3.9}, "d31_pm_per_V": {"r²SCAN+rVV10": -2.1, "r²SCAN": -1.9, "PBEsol": -2.2, "LDA": -2.3, "HSE06": -2.0}, "d15_pm_per_V": {"r²SCAN+rVV10": -4.8, "r²SCAN": -4.3, "PBEsol": -4.8, "LDA": -5.0, "HSE06": -4.1}, "d33f_pm_per_V": {"r²SCAN+rVV10": 2.73, "r²SCAN": 2.57, "PBEsol": 2.93, "LDA": 2.92, "HSE06": 2.69}, "e31f_C_per_m2": {"r²SCAN+rVV10": -0.77, "r²SCAN": -0.7, "PBEsol": -0.78, "LDA": -0.84, "HSE06": -0.73}, "thickness_coupling_kt2_percent": {"r²SCAN+rVV10": 2.2, "r²SCAN": 1.9, "PBEsol": 2.3, "LDA": 2.5, "HSE06": 2.2}, "C33_GPa": {"r²SCAN+rVV10": 337, "r²SCAN": 332, "PBEsol": 316, "LDA": 339, "HSE06": 336}, "C11_GPa": {"r²SCAN+rVV10": 305, "r²SCAN": 302, "PBEsol": 288, "LDA": 306, "HSE06": 309}, "C12_GPa": {"r²SCAN+rVV10": 132, "r²SCAN": 127, "PBEsol": 124, "LDA": 134, "HSE06": 128}, "C13_GPa": {"r²SCAN+rVV10": 104, "r²SCAN": 101, "PBEsol": 100, "LDA": 108, "HSE06": 103}, "C44_GPa": {"r²SCAN+rVV10": 80, "r²SCAN": 80, "PBEsol": 75, "LDA": 79, "HSE06": 84}, "sound_speed_along_c_km_per_s": {"r²SCAN+rVV10": 7.46, "r²SCAN": 7.42, "PBEsol": 7.24, "LDA": 7.4, "HSE06": 7.46}, "gap_eV": {"r²SCAN+rVV10": 1.88, "r²SCAN": 1.88, "PBEsol": 1.43, "LDA": 1.61, "HSE06": 2.77}, "lattice_constants_A": {"r²SCAN+rVV10": [3.248, 5.249], "r²SCAN": [3.256, 5.261], "PBEsol": [3.253, 5.254], "LDA": [3.222, 5.208], "HSE06": [3.257, 5.252]}, "what_explains_them_in_r²SCAN+rVV10": {"c_over_a": 1.616, "mean_u": 0.3787, "least_and_most_buckling_of_a_column_A": [0.44, 0.71], "volume_per_cation_site_A3": 23.98, "density_g_per_cm3": 6.197, "by_element": {"Ga": {"coordination": 4.0, "bond_A": 1.956, "bader_charge_e": 1.65, "born_charge_11_33_e": [2.67, 2.79], "shift_against_N_pm_per_MV_per_cm": 0.27, "shift_against_N_pm_per_percent_of_strain": 0.74}, "La": {"coordination": 4.1, "bond_A": 2.326, "bader_charge_e": 1.85, "born_charge_11_33_e": [3.9, 4.03], "shift_against_N_pm_per_MV_per_cm": 0.53, "shift_against_N_pm_per_percent_of_strain": 2.87}, "N": {"coordination": 3.8, "bond_A": 1.961, "bader_charge_e": -1.66, "born_charge_11_33_e": [-2.77, -2.89]}}, "largest_shear_stress_that_the_held_shape_leaves_GPa": 0.6, "effective_polar_frequency_11_33_per_cm": [502, 475], "ions'_part_of_the_permittivity_33": {"linear": 6.48, "between fields of ±1 MV/cm": 6.48}, "with_the_ions_clamped": {"e33_C_per_m2": -0.93, "C33_GPa": 412}, "ions'_part_of_e33_C_per_m2": {"linear": 1.85, "between strains of ±0.5%": 1.85}}}}, "changes": {"from": "GaN, stress-free", "the wurtzite phase's static permittivity along c": {"r²SCAN+rVV10": 1.89, "r²SCAN": 1.91, "PBEsol": 2.04, "LDA": 2.02, "HSE06": 1.77, "methods_agree_on_the_sign": "yes"}, "the wurtzite phase's e33, in C/m²": {"r²SCAN+rVV10": 0.13, "r²SCAN": 0.12, "PBEsol": 0.18, "LDA": 0.18, "HSE06": 0.13, "methods_agree_on_the_sign": "yes"}, "the wurtzite phase's d33 with its plane clamped, in pm/V": {"r²SCAN+rVV10": 0.77, "r²SCAN": 0.75, "PBEsol": 0.97, "LDA": 0.94, "HSE06": 0.77, "methods_agree_on_the_sign": "yes"}, "the wurtzite phase's thickness coupling kt², in %": {"r²SCAN+rVV10": 0.6, "r²SCAN": 0.5, "PBEsol": 0.8, "LDA": 0.8, "HSE06": 0.6, "methods_agree_on_the_sign": "yes"}, "the wurtzite phase's C33, in GPa": {"r²SCAN+rVV10": -67, "r²SCAN": -67, "PBEsol": -66, "LDA": -70, "HSE06": -65, "methods_agree_on_the_sign": "yes"}}, "r²SCAN+rVV10_structure_of_the_wurtzite_phase": {"cell_A": [[9.745, 0.0, 0.0], [0.0, 11.253, 0.0], [0.0, 0.0, 10.498]], "fractional_positions": {"Ga": "0.9982 0.0032 0.0001; 0.1639 0.2511 0.9981; 0.0022 0.1676 0.2503; 0.1553 0.4151 0.2448; 0.9926 0.9993 0.4999; 0.1576 0.2525 0.4993; 0.9992 0.1673 0.7488; 0.1608 0.4190 0.7563; 0.9969 0.5012 0.0001; 0.1630 0.7498 0.0011; 0.0031 0.6682 0.2499; 0.1578 0.9162 0.2442; 0.9912 0.4977 0.5011; 0.1560 0.7555 0.4997; 0.0013 0.6644 0.7498; 0.1596 0.9149 0.7591; 0.3314 0.0007 0.0019; 0.5005 0.2458 0.0085; 0.3279 0.1748 0.2454; 0.5100 0.4051 0.2466; 0.5097 0.2430 0.4909; 0.3289 0.1576 0.7550; 0.3293 0.5035 0.0131; 0.4943 0.7537 0.9925; 0.3268 0.6833 0.2475; 0.5014 0.9226 0.2411; 0.5076 0.7548 0.5099; 0.3248 0.6722 0.7546; 0.5013 0.9166 0.7579; 0.6695 0.0013 0.9984; 0.8337 0.2490 0.9991; 0.6724 0.1623 0.2490; 0.8377 0.4086 0.2513; 0.6779 0.9950 0.4976; 0.8338 0.2479 0.4989; 0.6685 0.1549 0.7459; 0.8407 0.4149 0.7516; 0.6701 0.4960 0.0038; 0.8403 0.7547 0.9951; 0.8415 0.9223 0.2487; 0.6815 0.4973 0.5064; 0.8369 0.7504 0.5089; 0.6734 0.6702 0.7516; 0.8373 0.9174 0.7507", "La": "0.3368 0.9999 0.4938; 0.5007 0.4045 0.7540; 0.3298 0.5032 0.4776; 0.6645 0.6733 0.2502", "N": "0.0010 0.0073 0.1853; 0.1628 0.2526 0.1829; 0.9979 0.1626 0.4390; 0.1314 0.4053 0.4263; 0.0005 0.0022 0.6887; 0.1676 0.2508 0.6902; 0.9995 0.1677 0.9358; 0.1648 0.4181 0.9451; 0.9948 0.5030 0.1861; 0.1614 0.7511 0.1857; 0.9970 0.6622 0.4396; 0.1364 0.9096 0.4268; 0.0002 0.4987 0.6890; 0.1611 0.7541 0.6887; 0.0008 0.6652 0.9358; 0.1628 0.9166 0.9462; 0.3284 0.0055 0.1958; 0.5028 0.2404 0.1916; 0.3298 0.2004 0.4262; 0.5345 0.4042 0.4361; 0.3277 0.9916 0.7166; 0.4973 0.2095 0.6719; 0.3327 0.1690 0.9425; 0.4951 0.4164 0.9733; 0.3328 0.5039 0.2070; 0.4728 0.7679 0.1713; 0.3339 0.7080 0.4320; 0.5349 0.9040 0.4230; 0.3110 0.5124 0.6997; 0.4985 0.7504 0.6980; 0.3289 0.6675 0.9415; 0.5018 0.9213 0.9424; 0.6720 0.9994 0.1842; 0.8370 0.2454 0.1872; 0.6745 0.1583 0.4352; 0.8352 0.4119 0.4381; 0.6699 0.9910 0.6870; 0.8308 0.2484 0.6877; 0.6660 0.1680 0.9356; 0.8343 0.4142 0.9379; 0.6740 0.4764 0.1844; 0.8609 0.7659 0.1774; 0.6696 0.6640 0.4709; 0.8366 0.9117 0.4373; 0.6919 0.5093 0.6900; 0.8397 0.7534 0.6951; 0.6676 0.6672 0.9456; 0.8346 0.9203 0.9361"}}, "run_times": ["one phase's search with PET-MAD, and its r²SCAN+rVV10 relaxations in our DFT code (96 atoms): 190 s on 4 vCPUs (AMD EPYC).", "one phase's search with PET-MAD, and its r²SCAN+rVV10 relaxations in our DFT code (96 atoms): 157 s on 8 vCPUs (AMD EPYC).", "r²SCAN+rVV10 relaxations and responses to fields and strains, for 1 phase, in our DFT code (96 atoms): 123 s on one H200.", "the phases relaxed again in r²SCAN, in our DFT code, with steps from PET-MAD (96 atoms): 51 s on 4 vCPUs (AMD EPYC).", "r²SCAN relaxations and responses to fields and strains, for 1 phase, in our DFT code (96 atoms): 75 s on one H200.", "the phases relaxed again in PBEsol, in our DFT code, with steps from PET-MAD (96 atoms): 55 s on 4 vCPUs (AMD EPYC).", "PBEsol relaxations and responses to fields and strains, for 1 phase, in our DFT code (96 atoms): 77 s on one H100.", "the phases relaxed again in LDA, in our DFT code, with steps from PET-MAD (96 atoms): 73 s on 4 vCPUs (AMD EPYC).", "LDA relaxations and responses to fields and strains, for 1 phase, in our DFT code (96 atoms): 69 s on one H200.", "HSE06 relaxations and responses to fields and strains, for 1 phase, in our DFT code (96 atoms): 227 s on one H200."]}